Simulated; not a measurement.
{"material": "amorphous SiO₂/largely crystalline HfO₂ with an oxide layer of 50% Bi and 50% Sn, at 3.6×10¹⁴ cations/cm²", "family": "thinner and thicker dipole layers between amorphous silica and largely crystalline hafnia", "design": {"dopant": "Bi", "codopant": "Sn", "share": 50, "cations": 4}, "added_cations_1e14_per_cm2": {"Bi": 1.81, "Sn": 1.81}, "method": "Learned potentials made this structure. NEP89 quenched the two films, and PET-MAD relaxed them, and then, with every mass set to 25 u, melted the middle of the stack at 5000 K, held it at 3200 K for 4.5 ps, cooled it to 1400 K in 9 ps and then to 100 K, and relaxed it. r²SCAN at 500 eV (PAW, Γ point, dipole correction) then relaxed it for up to 12 steps, towards 0.12 eV/Å. Atoms tagged 0 stayed where the potentials put them, and those tagged 2 moved as one body. The undoped stacks' and crystalline oxides' values were calculated beforehand in the DFT code, with the same PAW files. A threshold shift is the vacuum step of a blank, which is the same stack with a layer of HfO₂, less this stack's. The blank's layer has as many cations as this one. What HSE06 adds to the blank is taken from a blank with eight. No cell was tested for whether bonds still join the silica to the hafnia.", "check_against_measurements": "At this dose the method failed its check. With La, Al and Y, mean shifts from the blank were 0.165 V off, where predicting no shift gives 0.166, though the three came out in the measured order. From the stack with no layer, which wasn't the check's zero, they were 0.05 V off. The measured values were interpolated or scaled from other doses, and the other elements and quantities are unchecked at this one. No measured shift was compared for Bi. No measured shift was compared for Sn.", "limits": "There is no silicon channel, gate metal or fixed charge, and the layer was put at the interface by hand. The potentials have no explicit long-range electrostatics. PET-MAD's energies favour large dipoles more than r²SCAN's do, so it probably exaggerates differences between layers. The slab's free faces can set its gap. The melt's height is fixed by an assumed volume for each oxide, which the added thickness mostly repeats.", "note": "This is one small glass. Its step scatters from glass to glass by 0.6 to 1.2 V, depending on the layer, so only the mean of many is a prediction. A state's shares are as the DFT code divides it among the atoms, and another division would give other shares.", "zero_of_the_shifts": "The blank only adds HfO₂ to HfO₂, which should shift nothing, yet its vacuum step lies 0.21 ± 0.05 V from that of the stack with no layer, for an unknown cause. So the zero of these shifts is unsure by about that much, and those from the blank were mostly more negative than the measured ones. This layer's mean shift is negative from the blank and positive from the stack with no layer, so the calculation doesn't show which way it moves a threshold.", "threshold_shift_of_all_cells_V": {"mean": -0.192, "standard_error": 0.061, "cells": 123, "mean_from_the_stack_with_no_layer": 0.01}, "r2SCAN": {"vacuum_step_hafnia_less_silica_eV": 0.182, "slab_gap_eV": 2.103, "highest_filled_state_shares": {"O": 0.94, "Si": 0.0, "Hf": 0.06, "Sn": 0.0, "Bi": 0.0}, "lowest_empty_state_shares": {"O": 0.57, "Si": 0.01, "Hf": 0.03, "Sn": 0.35, "Bi": 0.03}, "threshold_shift_V": -1.585, "largest_force_left_eV_per_angstrom": 0.076, "dopants": {"Bi": {"effective_coordination_number": 3.38, "oxygen_bond_angstrom": 2.178, "share_of_its_oxygens_on_Si": 0.29, "share_of_its_oxygens_on_Hf": 0.71}, "Sn": {"effective_coordination_number": 3.96, "oxygen_bond_angstrom": 1.985, "share_of_its_oxygens_on_Si": 0.12, "share_of_its_oxygens_on_Hf": 0.75}}, "Si_O_Si_bridges": 46, "oxygens_on_one_Si": 4, "O_O_bonds": 0}, "structure_from_the_learned_potentials": {"cell_angstrom": [10.5, 10.5, 28.0], "elements": "O O O Si O Si Si Si Si O O O Si O O Si O O Si O Si O O Si O Si O Si O Si O O O O O Si O O Si O Si O O O O O O Si O O O O O O O Si O Si Si Si Si O Si O O O O O Si O O O O Hf O Hf Hf O O O O O O O O O Hf Hf O O O Hf O Hf O O O O Hf O Hf O O O Hf O Hf Hf O O O O Hf Hf Hf O Hf Hf O Hf O O O Hf Hf Hf O O O Hf O Hf O O O O O O O O Hf O O O O Sn O Bi O Sn O O Bi O O", "tags": "10100111100101111100001100001000111111010101001000010001111010110101010022122122122221112121112222212211211121221221111211112212122111212111122211111111111", "positions_angstrom": [[3.199, 5.478, 9.912], [8.64, 5.703, 7.626], [2.217, 9.78, 9.258], [5.654, 4.928, 6.816], [6.681, 10.021, 8.926], [5.35, 0.329, 8.651], [1.359, 4.025, 12.08], [3.967, 5.327, 11.33], [1.778, 4.929, 9.316], [6.353, 4.644, 8.263], [8.553, 8.902, 7.508], [0.933, 2.489, 12.336], [1.719, 0.686, 8.607], [8.295, 0.492, 12.404], [7.878, 6.071, 11.946], [9.323, 10.036, 11.583], [4.716, 0.698, 10.109], [0.371, 10.468, 11.862], [2.967, 1.622, 6.038], [2.766, 3.223, 5.727], [8.082, 9.222, 9.005], [2.188, 3.916, 8.096], [7.912, 7.772, 9.756], [1.401, 1.186, 11.51], [8.873, 7.211, 5.479], [7.969, 4.474, 8.473], [9.904, 9.843, 5.467], [2.728, 4.519, 6.681], [2.997, 4.313, 12.188], [0.227, 0.651, 6.008], [0.451, 7.987, 6.848], [4.494, 1.259, 5.544], [7.232, 3.562, 12.603], [9.075, 10.096, 9.968], [8.031, 4.344, 10.09], [3.421, 8.804, 8.768], [1.347, 1.55, 9.92], [6.302, 8.063, 11.737], [8.563, 2.838, 6.085], [2.945, 1.063, 11.972], [8.208, 5.837, 6.055], [4.424, 9.72, 7.886], [2.876, 1.287, 7.632], [5.672, 1.177, 12.526], [8.455, 3.114, 7.699], [5.592, 3.574, 5.951], [2.508, 4.998, 15.07], [9.53, 8.482, 6.294], [0.432, 0.506, 7.624], [6.58, 5.996, 6.008], [1.726, 0.815, 5.346], [3.979, 6.776, 12.115], [4.114, 5.325, 6.942], [0.811, 6.047, 8.635], [7.326, 1.817, 5.67], [7.791, 7.581, 11.364], [4.25, 9.473, 12.25], [4.427, 0.509, 11.696], [4.717, 8.108, 11.527], [1.43, 6.865, 7.383], [7.003, 0.579, 13.381], [1.761, 5.754, 6.232], [7.146, 4.659, 11.447], [0.922, 4.382, 10.565], [8.563, 4.352, 5.399], [5.522, 4.893, 11.155], [5.712, 1.647, 7.783], [4.301, 8.206, 9.979], [5.797, 2.002, 6.212], [8.962, 8.497, 12.039], [2.737, 7.598, 8.013], [9.898, 2.016, 5.704], [8.182, 3.078, 20.841], [9.656, 10.077, 22.225], [4.296, 4.882, 18.761], [9.658, 3.077, 22.225], [1.819, 8.327, 21.122], [3.543, 8.31, 15.025], [0.452, 4.825, 22.593], [2.932, 6.577, 20.838], [6.865, 8.373, 18.886], [5.653, 6.579, 20.644], [8.511, 1.328, 22.654], [3.26, 4.827, 22.652], [8.18, 6.58, 20.842], [9.4, 4.76, 18.89], [5.152, 3.086, 18.496], [8.177, 8.525, 17.271], [0.451, 8.328, 22.596], [8.686, 7.994, 15.317], [5.652, 10.077, 20.644], [5.353, 10.082, 18.583], [3.539, 3.175, 17.023], [2.842, 8.309, 17.427], [0.405, 3.076, 20.637], [5.7, 1.326, 22.601], [2.934, 3.077, 20.837], [8.511, 8.329, 22.654], [4.406, 3.076, 22.228], [4.19, 1.299, 18.58], [7.069, 1.328, 21.129], [3.258, 1.328, 22.651], [0.834, 4.242, 16.908], [4.37, 8.296, 18.871], [7.07, 4.828, 21.128], [1.541, 9.962, 16.862], [5.516, 6.566, 18.52], [0.311, 9.922, 18.447], [0.403, 10.076, 20.639], [6.728, 4.75, 18.971], [0.403, 6.578, 20.639], [8.512, 4.83, 22.653], [4.868, 9.771, 15.18], [7.067, 8.328, 21.131], [1.821, 4.825, 21.122], [1.176, 1.416, 18.684], [2.75, 5.049, 17.312], [2.73, 1.26, 16.684], [4.114, 6.624, 17.052], [4.403, 10.076, 22.228], [1.719, 8.546, 19.027], [6.235, 5.464, 14.454], [1.742, 4.662, 19.041], [8.128, 4.53, 17.52], [1.82, 1.327, 21.122], [9.656, 6.578, 22.225], [1.592, 6.92, 16.597], [5.7, 4.826, 22.598], [9.054, 10.444, 17.262], [4.403, 6.576, 22.228], [5.655, 3.076, 20.644], [7.655, 1.334, 16.913], [3.998, 9.942, 17.03], [6.465, 9.998, 16.734], [3.258, 8.327, 22.65], [7.245, 6.458, 17.012], [0.451, 1.328, 22.593], [6.802, 1.291, 18.788], [1.324, 2.03, 15.428], [9.684, 8.256, 18.359], [0.255, 3.328, 18.597], [2.931, 10.077, 20.838], [8.18, 10.078, 20.841], [5.699, 8.327, 22.603], [3.996, 0.988, 15.069], [0.705, 3.848, 15.026], [9.075, 2.661, 17.389], [1.945, 6.993, 14.549], [7.247, 1.591, 14.679], [7.897, 6.289, 14.969], [6.492, 9.693, 13.985], [0.516, 4.78, 13.239], [5.856, 3.395, 14.292], [6.471, 3.165, 16.815], [9.068, 4.766, 15.511]]}, "structure_after_r2SCAN": {"cell_angstrom": [10.5, 10.5, 28.0], "elements": "O O O Si O Si Si Si Si O O O Si O O Si O O Si O Si O O Si O Si O Si O Si O O O O O Si O O Si O Si O O O O O O Si O O O O O O O Si O Si Si Si Si O Si O O O O O Si O O O O Hf O Hf Hf O O O O O O O O O Hf Hf O O O Hf O Hf O O O O Hf O Hf O O O Hf O Hf Hf O O O O Hf Hf Hf O Hf Hf O Hf O O O Hf Hf Hf O O O Hf O Hf O O O O O O O O Hf O O O O Sn O Bi O Sn O O Bi O O", "tags": "10100111100101111100001100001000111111010101001000010001111010110101010022122122122221112121112222212211211121221221111211112212122111212111122211111111111", "positions_angstrom": [[3.216, 5.503, 9.89], [8.64, 5.703, 7.626], [2.222, 9.78, 9.244], [5.654, 4.928, 6.816], [6.681, 10.021, 8.926], [5.35, 0.323, 8.639], [1.406, 4.043, 12.051], [3.996, 5.353, 11.306], [1.796, 4.94, 9.312], [6.353, 4.644, 8.263], [8.553, 8.902, 7.508], [0.948, 2.519, 12.323], [1.719, 0.686, 8.607], [8.337, 0.613, 12.303], [7.936, 6.105, 11.928], [9.336, 10.089, 11.545], [4.693, 0.715, 10.069], [0.391, 10.49, 11.828], [2.967, 1.622, 6.038], [2.766, 3.223, 5.727], [8.082, 9.222, 9.005], [2.188, 3.916, 8.096], [7.922, 7.777, 9.748], [1.414, 1.216, 11.501], [8.873, 7.211, 5.479], [7.969, 4.474, 8.473], [9.904, 9.843, 5.467], [2.728, 4.519, 6.681], [3.046, 4.303, 12.134], [0.227, 0.651, 6.008], [0.451, 7.987, 6.848], [4.494, 1.259, 5.544], [7.23, 3.622, 12.622], [9.098, 10.106, 9.925], [8.039, 4.36, 10.084], [3.43, 8.806, 8.758], [1.356, 1.567, 9.905], [6.311, 8.06, 11.722], [8.563, 2.838, 6.085], [2.959, 1.09, 11.948], [8.208, 5.837, 6.055], [4.427, 9.717, 7.862], [2.876, 1.287, 7.632], [5.7, 1.249, 12.438], [8.455, 3.114, 7.699], [5.592, 3.574, 5.951], [2.613, 5.139, 14.96], [9.53, 8.482, 6.294], [0.432, 0.506, 7.624], [6.58, 5.996, 6.008], [1.726, 0.815, 5.346], [3.97, 6.808, 12.093], [4.114, 5.325, 6.942], [0.811, 6.047, 8.635], [7.326, 1.817, 5.67], [7.811, 7.611, 11.359], [4.284, 9.514, 12.209], [4.445, 0.554, 11.667], [4.733, 8.131, 11.512], [1.43, 6.865, 7.383], [7.052, 0.714, 13.293], [1.761, 5.754, 6.232], [7.172, 4.696, 11.456], [0.944, 4.377, 10.542], [8.563, 4.352, 5.399], [5.558, 4.971, 11.124], [5.712, 1.647, 7.783], [4.322, 8.218, 9.96], [5.797, 2.002, 6.212], [8.956, 8.564, 12.019], [2.737, 7.598, 8.013], [9.898, 2.016, 5.704], [8.329, 3.254, 20.724], [9.803, 10.253, 22.109], [4.426, 5.063, 18.664], [9.804, 3.253, 22.109], [1.965, 8.503, 21.006], [3.658, 8.485, 14.936], [0.598, 5.001, 22.477], [3.078, 6.753, 20.721], [7.014, 8.558, 18.767], [5.799, 6.755, 20.527], [8.657, 1.504, 22.538], [3.406, 5.003, 22.535], [8.327, 6.756, 20.725], [9.528, 4.92, 18.799], [5.28, 3.27, 18.403], [8.304, 8.703, 17.146], [0.598, 8.504, 22.48], [8.767, 8.126, 15.191], [5.798, 10.253, 20.528], [5.488, 10.256, 18.484], [3.699, 3.358, 16.904], [2.978, 8.48, 17.32], [0.552, 3.252, 20.521], [5.846, 1.503, 22.484], [3.08, 3.253, 20.721], [8.658, 8.505, 22.538], [4.552, 3.252, 22.111], [4.315, 1.481, 18.484], [7.216, 1.504, 21.013], [3.405, 1.504, 22.534], [0.941, 4.466, 16.821], [4.514, 8.466, 18.756], [7.217, 5.004, 21.011], [1.665, 10.124, 16.742], [5.652, 6.738, 18.416], [0.444, 10.083, 18.331], [0.549, 10.252, 20.522], [6.857, 4.899, 18.849], [0.55, 6.754, 20.522], [8.659, 5.006, 22.537], [4.982, 9.946, 15.106], [7.214, 8.505, 21.014], [1.968, 5.002, 21.006], [1.343, 1.592, 18.533], [2.885, 5.217, 17.211], [2.843, 1.433, 16.634], [4.252, 6.789, 16.941], [4.549, 10.253, 22.112], [1.858, 8.726, 18.908], [6.279, 5.603, 14.383], [1.888, 4.805, 18.925], [8.271, 4.709, 17.426], [1.966, 1.504, 21.005], [9.803, 6.754, 22.109], [1.723, 7.086, 16.492], [5.847, 5.002, 22.482], [9.181, 10.627, 17.18], [4.55, 6.752, 22.112], [5.802, 3.252, 20.527], [7.789, 1.497, 16.799], [4.118, 10.129, 16.945], [6.591, 10.169, 16.623], [3.405, 8.503, 22.533], [7.355, 6.628, 16.916], [0.598, 1.504, 22.477], [6.931, 1.479, 18.66], [1.45, 2.217, 15.369], [9.836, 8.414, 18.186], [0.381, 3.497, 18.495], [3.077, 10.254, 20.722], [8.326, 10.254, 20.725], [5.846, 8.503, 22.486], [4.137, 1.175, 14.989], [0.782, 4.014, 14.972], [9.203, 2.84, 17.269], [2.083, 7.138, 14.451], [7.295, 1.713, 14.595], [7.946, 6.426, 14.872], [6.59, 9.807, 13.888], [0.584, 4.868, 13.166], [5.85, 3.519, 14.368], [6.588, 3.341, 16.667], [9.174, 4.942, 15.402]]}, "run_times": ["melt and quench of 2 cells with the learned potential PET-MAD, 64 runs (155 atoms): 1,879 to 5,284 s each on 4 vCPUs (AMD EPYC, Intel Xeon).", "r²SCAN relaxation, 128 runs (155 atoms): 81 to 1,087 s each on 16 vCPUs (AMD EPYC, Intel Xeon).", "HSE06 single point, 4 runs (155 atoms): 502 to 830 s each on 16 vCPUs (AMD EPYC, Intel Xeon)."]}